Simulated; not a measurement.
{"formula": "PbUSiO6·H2O", "space_group": "P2_1/c", "property": "relaxed structure and formation energy", "method": {"name": "r²SCAN", "program": "dft", "known_error": "On compounds of Pa to Cm in our tests, with or without rVV10, it missed over 50 measured formation enthalpies by 0.07 to 0.08 eV per atom and 147 volumes by 2.2% on average. Its competing phases and elements may have used any of our builds. Put on one zero, their energies agreed within 0.13 meV per atom in nine of ten, but about one magnetic run in fifty ended in another state."}, "notes": ["The values with spin–orbit coupling rest on a further run, with no atom moved. All the others leave it out. With Pa to Cm we haven't tested the coupling's effect on the formation energy against measurement, and it can differ much between functionals and between programs.", "The hull is built from a list of measured and predicted phases of these elements, in the same method. Most of those were relaxed by a learned potential and then loosely by DFT, which in a few left the potential's cell as it was.", "In our tests the cohesive energies of Th to Cm missed by up to 1 eV per atom.", "Without spin–orbit coupling, which lowers free atoms of Tl, Pb, Bi and Po, the cohesive energy is too high.", "A label such as H1 counts that element's sites, in the structure's order.", "Our list of phases has no other structure of this formula, so none was compared.", "Uranium has no stable isotope, so this crystal is radioactive.", "Where empty 5f levels set the gap, that in r²SCAN can be far narrower than a hybrid functional's, and we haven't tested it against measurement.", "With spin–orbit coupling a gap in r²SCAN is usually too narrow, so it needn't be nearer the real one than the gap without."], "caution": "Some of these results are doubtful; see the notes after them.", "values": {"formation_energy_eV_per_atom": -2.354, "energy_above_hull_meV_per_atom": 0, "cohesive_energy_eV_per_atom": 5.48, "band_gap_eV": 2.05, "gap_is_direct": true, "least_direct_gap_eV": 2.05, "density_g_per_cm3": 6.47, "volume_Å3_per_atom": 12.56, "magnetic_order": "none", "formation_energy_with_spin_orbit_eV_per_atom": -2.339, "band_gap_with_spin_orbit_eV": 1.86, "least_direct_gap_with_spin_orbit_eV": 1.86, "dimensions_of_bonding": 3, "is_polar": false, "nearest_neighbours_Å": {"H–O": 0.97, "Si–O": 1.62, "U–O": 1.83, "Pb–O": 2.34}, "neighbours": {"Pb": "7 O at 2.34 to 3.06 Å [1 more O at 3.19 Å]", "U": "7 O (2 at 1.83 to 1.84 and 5 at 2.20 to 2.62 Å, the nearest two 176° apart) [distorted UO₇ pentagonal bipyramid]", "H1": "1 O at 0.97 Å, facing 1 O at 2.35 Å (O–H···O 141°)", "H2": "1 O at 0.97 Å, facing 1 O at 1.80 Å (O–H···O 175°)", "Si": "4 O (2 at 1.62, 1 at 1.64 and 1 at 1.66 Å) [SiO₄ tetrahedron, angles 99 to 114°]", "O1": "2 H at 0.97 Å (106° apart) and 1 Pb at 2.53 Å", "O2": "1 Si at 1.62 Å and 2 Pb at 2.34 and 2.36 Å", "O3": "1 U at 1.83 Å and 1 Pb at 2.68 Å", "O4": "1 H at 1.80 Å (bonded to another atom), 1 U at 1.84 Å and 1 Pb at 2.89 Å", "O5": "1 Si at 1.64 Å and 2 U at 2.28 and 2.62 Å", "O6": "1 Si at 1.62 Å and 1 U at 2.20 Å", "O7": "1 Si at 1.66 Å, 2 U at 2.33 and 2.38 Å and 1 Pb at 3.00 Å"}, "shortest_distances_of_other_pairs_Å": {"U–Si": 3.21, "Pb–Si": 3.54, "Pb–Pb": 3.67, "Si–Si": 3.9, "U–U": 3.93}, "lowest_mixture_of_other_formulas": [{"formula": "PbUO4", "space_group": "Pbcm", "share_of_atoms": 0.5, "formation_energy_eV_per_atom": -2.671, "structure_is_from": "the Materials Project"}, {"formula": "H2O", "space_group": "Cmc2_1", "share_of_atoms": 0.25, "formation_energy_eV_per_atom": -1.045, "structure_is_from": "the Materials Project"}, {"formula": "SiO2", "space_group": "P3_221", "share_of_atoms": 0.25, "formation_energy_eV_per_atom": -3.021, "structure_is_from": "the Materials Project"}], "energy_above_that_mixture_meV_per_atom": -2}, "measured": ["Measured: density 6.534 g/cm³ (kasolite, single crystal, X-ray density).", "Measured: density 6.46 g/cm³ (kasolite).", "Measured: density 6.5 g/cm³ (kasolite)."], "structure": {"cell": {"a": 6.782, "b": 6.897, "c": 13.293, "beta": 104.24}, "sites": [["Pb", "4e", 0.065, 0.0658, 0.3783], ["U", "4e", 0.4758, 0.227, 0.1769], ["H", "4e", 0.0622, 0.5192, 0.589], ["H", "4e", 0.1341, 0.5238, 0.3751], ["Si", "4e", 0.4042, 0.7107, 0.0738], ["O", "4e", 0.0695, 0.0723, 0.9103], ["O", "4e", 0.1747, 0.633, 0.026], ["O", "4e", 0.2051, 0.2249, 0.6634], ["O", "4e", 0.2486, 0.6855, 0.2999], ["O", "4e", 0.4102, 0.5935, 0.6441], ["O", "4e", 0.4629, 0.2315, 0.5112], ["O", "4e", 0.4774, 0.0606, 0.3338]], "relaxed_in": "r²SCAN", "before_relaxation": {"source": "a calculated one from the Materials Project", "space_group": "P2_1/c", "cell": {"a": 6.87, "b": 6.945, "c": 13.391, "beta": 103.23}, "sites": [["Pb", "4e", 0.0726, 0.0704, 0.3799], ["U", "4e", 0.4688, 0.2284, 0.1737], ["H", "4e", 0.054, 0.5102, 0.5851], ["H", "4e", 0.1451, 0.5301, 0.3794], ["Si", "4e", 0.4038, 0.7111, 0.0741], ["O", "4e", 0.0761, 0.0668, 0.9133], ["O", "4e", 0.1772, 0.6331, 0.0257], ["O", "4e", 0.1994, 0.2237, 0.6653], ["O", "4e", 0.2556, 0.6932, 0.3073], ["O", "4e", 0.4091, 0.5858, 0.6388], ["O", "4e", 0.4545, 0.2227, 0.5093], ["O", "4e", 0.4828, 0.0655, 0.3306]]}}, "notes_on_the_results": {"notes": ["DFT reaches this structure both by itself and after a learned potential has taken the relaxation's first steps. No distortion of lower symmetry was looked for, except any that an order of spins or orbitals brings, so the crystal may be unstable against one.", "Through its 7 O, Pb shares edges with 1 Pb and 1 Si, and corners with 5 U and 2 Si. Through its 7 O, U shares edges with 2 U and 1 Si, and corners with 5 Pb and 3 Si. Through its 4 O, Si shares edges with 1 Pb and 1 U, and corners with 2 Pb and 3 U.", "The formation energy is relative to fcc Pb, α-U, H₂ molecules, diamond Si and O₂ molecules.", "The relaxed crystal is itself among the listed phases, one from the Materials Project, and the Materials Project or the COD lists a sample in its space group.", "No moments survive from a start with parallel spins.", "The band gap is direct, at the zone-boundary point k = (0.5, 0, 0). Here k is in the reciprocal axes of the conventional cell.", "Its band edges weren't searched for again with spin–orbit coupling, so its gap with that may be too wide."]}, "run_times": {"relaxation_and_ground_state": ["The learned potential PET-OMat, first guess at the structure, which DFT may not use (48 atoms): 16 s on 4 vCPUs (Intel Xeon).", "r²SCAN single point, 3 runs (48 atoms): from 15 s (24 k-points, spin-polarised) to 25 s (72 k-points) on 16 vCPUs (AMD EPYC), summing to 60 s.", "r²SCAN single point (48 atoms, 12 k-points): 33 s on 4 vCPUs (AMD EPYC).", "r²SCAN relaxation, 2 runs (48 atoms): 87 s (12 k-points, 9 steps) and 1.8 min (24 k-points, 10 steps) on 16 vCPUs (AMD EPYC).", "r²SCAN single point with band energies, 2 runs (48 atoms, 24 k-points): 26 s (bands at 36 k-points) and 38 s (bands at 68 k-points) on 16 vCPUs (AMD EPYC).", "r²SCAN+SOC single point with band energies (48 atoms, 12 k-points, bands at 11 k-points): 32 s on 16 vCPUs (AMD EPYC).", "Together these used 97 vCPU-minutes."]}}